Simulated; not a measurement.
{"formula": "ZnInGaO4", "space_group": "R3m", "property": "point defect", "of": {"defect": "Se on O's site", "site": ["O", "3a", 0, 0, 0.3553]}, "method": {"name": "HSE06 supercell at one k-point, with the atoms relaxed from where r²SCAN left them after a search in PBEsol, and corrected for its size, with r²SCAN's changes of energy in a larger supercell of 175 atoms", "program": "VASP 6.6.1, with our DFT code for the band gap and the permittivities, and pydefect 0.10.1 for the correction", "known_error": "This sort of defect wasn't checked systematically, but donors' levels deeper than 0.1 eV were 0.3 eV from measured ones on average, and anion vacancies' 0.5 eV; those tests had no larger supercell and no relaxation in the hybrid. This method failed a later check on impurities of many sorts, though it would have passed without the cases in Ge. It missed 11 of 52 measured levels, and we allowed at most a fifth. With each missed one put at a band edge, it was off by 17% of the gap on average, and a guess of mid-gap by 24%. That leaves out 54 more, which it hadn't settled or hadn't been run for. Of the 33 in hosts other than Ge it missed 2, and was off by 9%, against that guess's 24%."}, "notes": ["No charge more positive than +4 was calculated, though it may reach one, so a level may be missing. An electron that might trap itself beside it wasn't sought. Only the nearest neighbours are listed, so longer bonds may be left out. An element's sites are numbered in the order in which the structure lists them.", "The remaining notes are on the crystal's structure and ground state.", "The gap of an oxide of Zn, Cd, In or tetravalent Sn in r²SCAN is often half the real one."], "caution": "Some of these results are doubtful; see the notes after them.", "values": {"host_band_gap_eV": 3.03, "stable_charges": [4, 2, 0], "further_charges_may_be_stable": true, "transition_levels": [{"charges": "+4/+2", "above_valence_band_eV": 0.92, "below_conduction_band_eV": 2.11}, {"charges": "+2/0", "above_valence_band_eV": 1.1, "below_conduction_band_eV": 1.93}]}, "structure": {"cell": {"a": 3.311, "c": 25.764}, "sites": [["Zn", "3a", 0, 0, 0], ["In", "3a", 0, 0, 0.2157], ["Ga", "3a", 0, 0, 0.4316], ["O", "3a", 0, 0, 0.0977], ["O", "3a", 0, 0, 0.3553], ["O", "3a", 0, 0, 0.5074], ["O", "3a", 0, 0, 0.9235]], "relaxed_in": "r²SCAN", "starting_structure": "a calculated one from the Materials Project"}, "ground_state": {"method": "r²SCAN", "program": "our DFT code", "energy_above_hull_meV_per_atom": 22, "magnetic_order": "none"}, "notes_on_the_results": {"notes": ["Charges from +4 to −2 were calculated, in a supercell of 63 atoms whose images lie 9.9 Å apart. There, at one mean-value k-point, away from Γ, VASP relaxed 90 defect structures with PBEsol, and then, with r²SCAN, the best at each charge that the defect held. A relaxation stops, often at its first step in the second functional, once it is predicted to gain under 4 meV more in the first or 8 meV in the second, and that gain is counted. One that runs out of steps may have up to 50 meV left. The size correction (after Kumagai and Oba) uses a static permittivity of 9.4 to 13.0 by axis. Each of three sites of O had its own search through the charges. The numbers here are for the site O2, on which the defect costs least in r²SCAN, to within 0.1 eV, in mid-gap. Of the four sites that O has, only three were calculated.", "VASP then relaxed the perfect cell and six of the defect's structures in HSE06, on the same lattice. The perfect cell's atoms moved by up to 0.02 Å, which gained 0.02 eV, and the defect's structures were given the same moves beforehand. The valence-band top is the perfect cell's highest level, moved by r²SCAN's step from its k-point to the true top. The gap of 3.03 eV is HSE06's by our DFT code on r²SCAN's structure, plus the 0.02 eV by which relaxing widened it at the cell's k-point.", "With r²SCAN, VASP also relaxed the states that are stable or nearly so in a larger supercell, of 175 atoms whose images lie 12.8 Å apart, and corrected them likewise. That changed their energies by −0.19 eV at +4, −0.09 eV at +3, −0.14 eV at +2, −0.16 eV at +1 and −0.16 eV at 0. HSE06 wasn't run in that cell, and its energies at those charges are given the same changes.", "As the Fermi level rises through the gap, the defect's charge goes from +4 to +2, then 0. (+4/+2) lies 0.92 eV above the valence-band top and 2.11 eV below the conduction-band bottom. It takes more than one electron at once (negative U), and there the charge +3 lies 0.47 eV higher. (+2/0) lies 1.10 eV above the valence-band top and 1.93 eV below the conduction-band bottom. It takes more than one electron at once, but there the charge +1 lies 0.06 eV higher, so near that a negative U isn't shown. No negative state was found to be stable in the gap.", "Counting from the valence-band top, the study from r²SCAN's energies, in HSE06's gap of 3.01 eV on r²SCAN's structure, has (+4/+2) at 0.91 eV; (+2/+1) at 0.94 eV; (+1/0) at 1.22 eV.", "At a charge of 0, it has 3 Zn at 2.31 Å and 1 Ga at 2.35 Å, where O had 1 Ga at 1.97 Å and 3 Zn at 2.00 Å, and lies 0.3 Å off the site. At a charge of +2, it has 1 O at 1.87 Å, where O had 1 Ga at 1.97 Å and 3 Zn at 2.00 Å (of which 3 Zn are now 2.29 to 2.41 Å away and 1 Ga is now 3.15 Å away), and lies 1.0 Å off the site, and one Zn atom has moved 0.9 Å away from the defect's site. At a charge of +4, it has 2 O at 1.81 Å, where O had 1 Ga at 1.97 Å and 3 Zn at 2.00 Å (of which 3 Zn are now 2.51 to 3.10 Å away and 1 Ga is now 3.21 Å away), and lies 1.4 Å off the site, and one Zn atom has moved 1.9 Å away from the defect's site.", "The defect's own relaxation in HSE06 gained 0.07 eV at +4, 0.09 eV at +3, 0.06 eV at +2, 0.08 eV at +1 and 0.02 eV at 0.", "The following capture's numbers are only for information, and aren't settled, since one of its two states isn't counted as stable. At a charge of +4 the defect can capture an electron from the conduction-band bottom, which frees 1.64 eV. Its luminescence isn't settled, since with the atoms held the charge of +3 didn't stay on the defect, so these numbers are only for information. The atoms then move, by 14.2 amu^½ Å in mass-weighted distance, and give 1.57 eV to phonons, so the emission peaks at 0.07 eV. Of that relaxation, 0.11 eV is the correction for the cell's size, mostly for the ions' polarisation beyond it. The motion and its forces are only those within the cell. By the forces that set off that motion, the phonons' mean energy is 5 meV, and so the Huang–Rhys factor is 331. That makes the band 0.20 eV wide at half its height in the cold, and 0.67 eV at 300 K. The two states' parabolas cross 0.00 eV up, which is the classical barrier to capture without light. Any error in HSE06's gap passes into these energies. This capture is at the level (+4/+3), 1.39 eV above the valence-band top and 1.64 eV below the conduction-band bottom. That isn't among the levels above, since the state at a charge of +3 misses being stable by 0.47 eV where it comes nearest. In that state, with one unpaired electron and 67% of the atoms' spin on one Se and one O, it has 1 O at 1.79 Å, where O had 1 Ga at 1.97 Å and 3 Zn at 2.00 Å (of which 3 Zn are now 2.41 to 2.49 Å away and 1 Ga is now 3.21 Å away), and lies 1.1 Å off the site, and one Zn atom has moved 1.0 Å away from the defect's site.", "The levels on the other sites are only for information, and are from r²SCAN's energies in the first supercell, counted from HSE06's valence-band top. On O4 it costs 0.25 eV more in mid-gap, and has (+4/+2) at 0.71 eV; (+2/0) at 1.04 eV, though that isn't settled. On O1 it costs 2.00 eV more in mid-gap, and has (+2/0) at 1.61 eV. On O4 the levels aren't settled, since the search for a trapped hole found only one that is spread over many atoms, whose depth this method can't give. So a lower state on another site may have been missed.", "HSE06 often makes so wide a gap too narrow, by a few tenths of an eV or, in the widest, by over 2 eV, so levels may lie further from one edge or both than is given, and one just inside the true gap may be missed.", "The functionals r²SCAN, HSE06 and DD-RSH-CAM agree that this defect can turn positive (a donor level), but not on its charges: in r²SCAN it is stable at a charge of +4, +2, +1 and 0; in HSE06 and DD-RSH-CAM at +4, +2 and 0. A level counts here however deep it is, and needn't dope the crystal. Further charges may be stable in each. Of the levels that can be compared, (+4/+2) differs most: r²SCAN, HSE06 and DD-RSH-CAM put it 30%, 30% and 44% of the way up their gaps, and differ by 14% of the gap. These results aren't independent: each hybrid starts from r²SCAN's structures and spins and tries no other charge, and r²SCAN takes HSE06's band edges."]}, "run_times": {"this_property": ["Our DFT code, r²SCAN single point (7 atoms, 121 k-points): 4 s on 4 vCPUs (AMD EPYC).", "Our DFT code, HSE06 single point with band energies (7 atoms, 121 k-points, bands at 3 k-points): 31 s on 16 vCPUs (AMD EPYC).", "Our DFT code, r²SCAN single point with band energies (7 atoms, 432 k-points, bands at 4 k-points): 5 s on 4 vCPUs (AMD EPYC).", "Our DFT code, r²SCAN DFPT Γ-point phonons, permittivity and Born charges with their ground state (7 atoms, 256 k-points, further k-points of its own for the field's response): 15 s on 16 vCPUs (AMD EPYC).", "pydefect, finite-size charge corrections, 119 runs: 1 to 8 s each on 4 vCPUs (AMD EPYC), summing to 4.7 min.", "Its runs, timed or not, include those on the perfect crystal, and the semilocal search for the defect's structures."]}}